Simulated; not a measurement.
{"formula": "Hf2Ni9Zn", "space_group": "P4/mmm", "property": "orbital make-up of the electronic states", "method": {"name": "r²SCAN, with Löwdin's projections of the states", "program": "our DFT code", "known_error": "In our tests on 61 crystals, our DFT code and VASP agreed within 0.05 eV on a centre and 1 point on a share nine times in ten, but another choice of orbitals often changes a share by 10 to 60% of itself, and typically moves a centre by 0.1 eV, or by 0.3 for an early metal's d and 0.7 for a metal's p."}, "notes": ["Our DFT code projects the states on free atoms' orbitals, made orthogonal by Löwdin's method, and our own script averages over energy, so counts and shares are approximate.", "A shell's centre is the mean energy of the middle 80% of its filled states, over all its element's atoms, and its marks are the means around their 10% and 90% points. Its count includes its share of the bonds, so a formally empty shell has one too.", "In our tests against measurement (in arXiv:1505.05245 and arXiv:2007.11150), r²SCAN put the d states of Zn and Cd 1.6 to 3.2 eV too high.", "Energies are from the Fermi level, and states are counted down to −12 eV, or −17 for Hf 5d and Zn 3d. A shell may have gaps between its marks, so its centre is a mean and needn't be a level. Weight in a distant band can pull a mark far out, and the centre too.", "Densities of states are of both spins, and are converged to about 5%, except beside narrow peaks and in dips. Those at the Fermi level are averaged over about 0.1 eV, so beside a steep edge they take in its tail.", "The rest of the states lies in shells that aren't named, such as most elements' outer s, or in no orbital, as between the atoms. Most metals' empty p shells aren't projected on, so their neighbours' counts and shares take in part of that weight.", "These states are calculated without spin–orbit coupling, which would split Hf 5d.", "The remaining notes are on the crystal's structure and ground state.", "r²SCAN can give a metal moments that are too large, or that the real one lacks, and can choose the wrong order."], "caution": "The crystal's structure or ground state is in some doubt; see the notes after the results.", "values": {"filled_shells": {"Hf 5d": {"electrons_per_atom": 3.3, "centre_eV": -3.13, "lower_mark_eV": -4.9, "upper_mark_eV": -1.1}, "Ni 3d": {"electrons_per_atom": 8.9, "centre_eV": -1.92, "lower_mark_eV": -3.5, "upper_mark_eV": -0.7}, "Zn 3d": {"electrons_per_atom": 10.0, "centre_eV": -7.13, "lower_mark_eV": -7.3, "upper_mark_eV": -6.4}}, "states_at_the_fermi_level_per_eV_per_atom": 0.42, "mean_states_per_eV_per_atom_in_ranges_from_the_fermi_level": {"−1.5 to 0 eV": 1.88, "−0.3 to 0 eV": 0.73, "0 to 0.3 eV": 0.34, "0 to 1.5 eV": 0.44}, "shares_at_the_fermi_level_percent": {"Ni 3d": 76, "Hf 5d": 8, "the rest": 16}, "states_at_the_fermi_level_per_eV_per_atom_of_its_element": {"Hf 5d": 0.19, "Ni 3d": 0.42, "Zn 3d": 0.016}}, "structure": {"cell": {"a": 3.661, "c": 10.806}, "sites": [["Hf", "2g", 0, 0, 0.3259], ["Ni", "1c", 0.5, 0.5, 0], ["Ni", "2e", 0, 0.5, 0.5], ["Ni", "2h", 0.5, 0.5, 0.3287], ["Ni", "4i", 0, 0.5, 0.1551], ["Zn", "1a", 0, 0, 0]], "relaxed_in": "r²SCAN", "starting_structure": "a calculated one from the Alexandria database"}, "ground_state": {"method": "r²SCAN", "program": "our DFT code", "energy_above_hull_meV_per_atom": 18, "magnetic_order": "ferromagnetic", "kind_of_order_is_decided_in_this_method": false}, "notes_on_the_results": {"notes": ["Within 1.5 eV of the Fermi level the density of states, per eV and atom and averaged over about 0.1 eV, is highest (2.86) at −1.45 eV. Within 1.5 eV of the Fermi level it is lowest (0.092) at +0.55 eV.", "The remaining notes are on the crystal's structure and ground state.", "The magnetic order is undecided, since the lowest states are too close to rank with confidence."]}, "run_times": {"this_property": ["Our DFT code, r²SCAN single point with density of states (12 atoms, 400 k-points, 1,944-point k-mesh for the density of states, spin-polarised): 94 s on 16 vCPUs (AMD EPYC)."]}}